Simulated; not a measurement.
{"formula": "Sm3TiSb5", "space_group": "P6_3/mcm", "property": "optical response and colour of a metal", "method": {"name": "r²SCAN+rVV10", "program": "our DFT code", "known_error": "In our tests on 21 metals, its reflectance near 633 nm missed the measured one by 4 percentage points in the median, but by 19 to 28 in copper, TiN and AuAl₂, and in an earlier test by 38 in VN."}, "notes": ["The spectrum is that of independent particles, without local fields or spin–orbit coupling. The free electrons' damping isn't calculated, but taken as 0.1 eV. The transitions between bands are smeared by 0.1 eV, and their lifetimes, which would smooth peaks and dips, are left out.", "A reflectance is a flat surface's at normal incidence, and the colour is that of its mirror reflection in daylight. They and ε are means over polarisations. The film is free-standing and has that mean ε, and the sunlight is AM1.5G. The sphere is far smaller than the wavelength, and a value for a range is a mean over photon energy. The dip is the lowest clear local minimum from 390 to 750 nm, and its place is only rough.", "The 4f electrons of Sm are held in the core, so every transition from or to them is missing.", "The lowest plasmon is taken as the first energy at which ε₁ rises through zero with an ε₂ under 2, or under 5 if that zero is sharp. The strongest peak of energy loss can lie far higher. Over 8 eV ε₁ often grazes zero, so the plasmon can be many eV wide, and another zero could have counted. Its energy hasn't been tested against measurement.", "The remaining notes are on the crystal's structure and ground state.", "Sm is calculated as trivalent, with its 4f electrons held in the core, so their moment and levels are left out. Its PAW file is pslibrary's, regenerated with an added f projector that was set by agreement with VASP.", "The ground state's values with spin–orbit coupling are our DFT code's without it, plus the changes that VASP finds in r²SCAN, since our DFT code can't add it with our PAW files that hold 4f electrons in the core."], "values": {"unscreened_plasma_energy_of_free_electrons_eV": 3.3, "least_unscreened_plasma_energy_over_polarisations_eV": 2.14, "polarisation_of_plasmon_and_onset": "along c", "lowest_plasmon_eV": 15.46, "interband_onset_eV": null, "reflectance_percent": {"450 nm": 49, "550 nm": 51, "633 nm": 54, "650 nm": 53}, "permittivity_at_633_nm": {"ε1": 5.4, "ε2": 23}, "dip_in_reflectance": {"wavelength_nm": 490, "reflectance_percent": 47}, "interband_ε2": {"0.5 eV": 25, "0.75 eV": 31, "1 eV": 23, "1.25 eV": 19, "1.5 eV": 24, "2 eV": 23, "3 eV": 16, "5 eV": 11}, "colour_CIELAB": {"L*": 77, "a*": 4, "b*": 2, "C*": 5}, "sunlight_absorbed_by_an_opaque_piece_percent": 47, "daylight_through_a_10_nm_film_percent": 24, "width_of_hyperbolic_range_eV": 0.0, "absorption_of_a_small_sphere_in_water_um2_per_um3": {"400 to 700 nm": 13, "700 to 1350 nm": 4.4}, "mean_interband_ε2_from_800_to_2500_nm": 25}, "structure": {"cell": {"a": 9.327, "c": 6.162}, "sites": [["Sm", "6g", 0.3821, 0, 0.25], ["Ti", "2b", 0, 0, 0], ["Sb", "4d", "1/3", "2/3", 0], ["Sb", "6g", 0.7447, 0, 0.25]], "relaxed_in": "r²SCAN+rVV10", "starting_structure": "a measured one from the Crystallography Open Database"}, "ground_state": {"method": "r²SCAN+rVV10", "program": "our DFT code", "energy_above_hull_meV_per_atom": 44, "magnetic_order_without_4f_moments": "none"}, "notes_on_the_results": {"notes": ["The free electrons' plasma energy is 3.30 eV (2.1 across c and 4.9 along c). The plasmon is given for light polarised along c, where the crystal conducts best. That polarisation's ε₁ first rises through zero at 1.27 eV, but with an ε₂ of 22 that is too damped to count as a plasmon. The lowest zero that is sharp, or has little loss, is the plasmon at 15.46 eV.", "Up to 8 eV, the mean ε₂ of the transitions between bands has a local peak of 25 at 1.6 eV. For light polarised along c, the ε₂ of the transitions between bands is already over 1 at 0.3 eV, the lowest energy that is looked at, so no onset is given. A clear window, in which it stays under 1 just above the plasmon, is looked for only where the plasmon lies under 5 eV.", "At 633 nm, by axis, ε is 10 + 23i across c and −4.3 + 23i along c. Depending on the polarisation, it reflects 52% across c and 60% along c, a contrast of 8 points.", "The absorption of a small sphere of it in water has no strong, clear peak between 0.5 and 5 eV, but rises to 51 μm² per μm³ by 5 eV. The sphere's plasmon needs ε₁ near −3.5 and a small ε₂.", "From 0.39 eV to 1.27 eV, ε₁ is negative for one polarisation and positive for another, and that is the widest of several such stretches. But to count as hyperbolic it has to be larger in size than ε₂ in both, and no such range is 0.05 eV wide. Within that stretch it comes nearest at 0.52 eV, where ε is 17 + 31i across c and −51 + 38i along c."]}, "run_times": {"this_property": ["Our DFT code, r²SCAN+rVV10 single point with independent-particle optics (18 atoms, 175 k-points, 290 bands, k·p interpolation between the k-points): 98 s on 16 vCPUs (AMD EPYC)."]}}